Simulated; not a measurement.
{"formula": "Sc5Te2", "space_group": "Cmcm", "property": "surface energy and work function", "of": {"face": "(1 1 0)", "terminations": ["Sc, with Sc at 0.32 Å, Sc at 0.61 Å and Sc at 0.93 Å beneath it as cut", "Te, with Sc at 0.25 Å, Sc at 0.57 Å and Te at 0.90 Å beneath it as cut"]}, "method": {"name": "r²SCAN on a slab", "program": "dft", "known_error": "In our r²SCAN tests on four faces of Fe and Ni, work functions were 0.25 to 1.0 eV too low, and Fe's mean surface energy matched measurement; other magnets' are untested."}, "notes": ["The slab was started in the crystal's magnetic order, and no other was tried at the face.", "The surface stress is rough: in our test on one face of a metal, it went from 0.8 to 1.9 N/m with the mesh and the thickness.", "The moments are sizes, for each element's outermost atoms, however deep those lie. Each is within a sphere whose radius is about 0.4 of its atom's shortest bond, so a change in that bond at the face changes the value by that alone.", "The cut breaks 18.1 Sc–Sc (2.96 to 3.72 Å) and 16.8 Sc–Te (2.91 to 3.04 Å) bonds per nm², for the two new faces together.", "The slab's two sides differ, so its energy and stress are their means, and any pair of numbers is in the order of the terminations.", "The slab is bare and stoichiometric. A learned potential (PET-OMat) chose its cut and starting positions, from which r²SCAN relaxed it, with its middle held. A reconstruction may have been missed, and no other thickness was tried.", "The values leave out spin–orbit coupling.", "The remaining notes are on the crystal's structure and ground state.", "r²SCAN can give a metal moments that are too large, or that the real one lacks, and can choose the wrong order."], "caution": "The crystal's structure or ground state is in some doubt; see the notes after the results.", "values": {"mean_surface_energy_J_per_m2": 0.91, "work_function_eV": [3.17, 3.37], "mean_tensile_surface_stress_averaged_over_directions_N_per_m": 1.9, "outer_atoms_move_out_from_slab_middle_A": [{"Sc": -0.33}, {"Te": -0.06}], "moment_within_spheres_of_topmost_atoms_μB": [{"Sc": 0.42}, {"Sc": 0.43}], "their_moment_within_spheres_in_the_crystal_μB": [{"Sc": 0.0}, {"Sc": 0.47}]}, "structure": {"cell": {"a": 4.194, "b": 36.969, "c": 4.165}, "sites": [["Sc", "4c", 0, 0.0326, 0.25], ["Sc", "4c", 0, 0.2499, 0.25], ["Sc", "4c", 0, 0.4654, 0.25], ["Sc", "4c", 0, 0.612, 0.25], ["Sc", "4c", 0, 0.8267, 0.25], ["Te", "4c", 0, 0.6907, 0.25], ["Te", "4c", 0, 0.9059, 0.25]], "relaxed_in": "r²SCAN", "starting_structure": "a calculated one from the Alexandria database", "slab": {"atoms": 42, "thickness_A": 12.5, "surface_cell": {"a": 4.17, "b": 18.6, "gamma": 90.0}}}, "ground_state": {"method": "r²SCAN", "program": "dft", "energy_above_hull_meV_per_atom": 47, "magnetic_order": "ferromagnetic", "kind_of_order_is_decided_in_this_method": false}, "notes_on_the_results": {"notes": ["Another cut of this face gives 0.9 J/m², as the mean of its two sides.", "Another cut of this face gives 0.9 J/m².", "The remaining notes are on the crystal's structure and ground state.", "The magnetic order is undecided, since the lowest states are too close to rank with confidence."]}, "run_times": {"this_property": ["The learned potential PET-OMat, first guess at the structure, which DFT may not use (14 atoms): 15 s on 4 vCPUs (Intel Xeon).", "The learned potential PET-OMat, screening and relaxations of candidate slabs, 4 runs: from 26 s (at most 96 atoms, 1 face) to 3.2 min (at most 96 atoms, 14 faces) on 16 vCPUs, summing to 5.5 min.", "r²SCAN relaxation in a fixed cell (14 atoms, 81 k-points, spin-polarised, cell with vacuum, 5 steps): 1.8 min on 4 vCPUs (AMD EPYC 9R45).", "r²SCAN relaxation in a fixed cell, 4 runs (42 atoms, 18 k-points, spin-polarised, cell with vacuum): from 4.2 min (5 steps) to 19 min (6 steps) on 16 vCPUs (Intel Xeon), summing to 41 min.", "r²SCAN single point, 3 runs (14 atoms, spin-polarised): from 3.5 min to 6.1 min (both of those: 624 k-points) on 4 vCPUs, summing to 14 min.", "r²SCAN single point (14 atoms, 676 k-points, spin-polarised): 6 s on one H100 GPU.", "r²SCAN single point, 4 runs (42 atoms, 39 k-points, spin-polarised, cell with vacuum): 3.1 to 8.0 min each on 16 vCPUs, summing to 22 min.", "Together these used 19 vCPU-hours and 6 s of an H100.", "These runs were for 5 cuts of its faces together."]}}